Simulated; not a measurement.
{"formula": "Ba5Re3O15(NO3)", "space_group": "P6_3cm", "property": "band gap under pressure", "method": {"name": "r²SCAN, from cells of slightly less and more volume with the shape and atoms relaxed, at 0 K", "program": "dft", "known_error": "In our tests of r²SCAN on nine mostly stiff crystals without moments, the gap's dE/d ln V was on average 1.0 eV from the measured one and its dE/dP 7 meV per GPa, though a soft crystal's error per GPa can be many times that."}, "notes": ["The slopes leave out spin–orbit coupling, which can change them.", "The remaining notes are on the crystal's structure and ground state.", "The gap in r²SCAN is typically 20 to 30% too narrow, by our tests."], "caution": "Some of these results are doubtful; see the notes after them.", "structure": {"cell": {"a": 11.281, "c": 7.697}, "sites": [["Ba", "4b", "1/3", "2/3", 0], ["Ba", "6c", 0.2778, 0, 0.2464], ["Re", "6c", 0.395, 0, 0.7977], ["N", "2a", 0, 0, 0.4136], ["O", "6c", 0.1109, 0, 0.912], ["O", "6c", 0.3036, 0, 0.6157], ["O", "12d", 0.1276, 0.5508, 0.2564], ["O", "12d", 0.1291, 0.3965, 0.9399]], "relaxed_in": "r²SCAN", "starting_structure": "a measured one from the Crystallography Open Database"}, "values": {"gap_slope_with_pressure_meV_per_GPa": -31.7, "gap_slope_with_log_volume_eV": 1.71, "least_direct_gap_slope_with_log_volume_eV": 1.63, "hydrostatic_bulk_modulus_GPa": 54.0}, "ground_state": {"method": "r²SCAN", "program": "dft", "energy_above_hull_meV_per_atom": 0, "band_gap_eV": 2.79, "band_gap_with_spin_orbit_eV": 2.78, "magnetic_order": "none"}, "notes_on_the_results": {"notes": ["With 2% less and more volume (steps of 0.02 in ln V), and the shape and atoms relaxed, the pressure changes by +1.17 and −0.99 GPa, which is a bulk modulus of 54.0 GPa. Each 1% of volume changes a by 0.33% and c by 0.34%.", "The r²SCAN gap changes by −32 meV when squeezed and by +36 meV when stretched, so dE/d ln V is 1.71 eV and dE/dP is −31.7 meV per GPa.", "The least direct gap changes by −30 meV when squeezed and by +35 meV when stretched, so its dE/d ln V is 1.63 eV and its dE/dP is −30.2 meV per GPa.", "A small strain leads to a lower energy, so the structure may be unstable, and these results are for it with its symmetry kept.", "The remaining notes are on the crystal's structure and ground state.", "The crystal's relaxation moved far from the starting structure."]}, "run_times": {"this_property": ["r²SCAN relaxation in a fixed cell, 7 runs (54 atoms, 80 k-points): from 71 s (5 steps) to 3.2 min (7 steps) on 16 vCPUs (Intel Xeon), summing to 16 min.", "r²SCAN single point with band energies, 3 runs (54 atoms, 12 k-points, bands at 23 k-points): 44 to 82 s each on 16 vCPUs (Intel Xeon), summing to 3.4 min.", "Together these used 5.1 vCPU-hours."]}}